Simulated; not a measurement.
{"material": "SrSnP", "space_group": "P4/nmm (129)", "method": "Plane-wave PAW DFT in our DFT code, on a perfect, fully ordered crystal, which may really be disordered, or stable only at another pressure or temperature. The main method, r²SCAN, relaxed it at 0 K within its space group, and searched its primitive cell for a lower electronic or magnetic state. Its Fermi surface is in r²SCAN, PBEsol, LAK (the meta-GGA of Lebeda, Aschebrock and Kümmel), HSE06 and r²SCAN with spin–orbit coupling, all from that structure and any moments, with no further search. Spin–orbit coupling is left out unless it's named. The interpolated bands were cut into sheets at a row of energies, for a thermal mean at 295 K, and Chambers's formula was summed over the electrons' semiclassical orbits on them, without magnetic breakdown. Except in any section on phonons, the scattering isn't calculated. Every state is assumed to have either the same mean free path λ or the same relaxation time, whose size then cancels from the weak-field Hall coefficient.", "definitions": "The Hall tensor R is that of E = (R B) × J, and is negative for electrons. Its mean is a third of its trace. The Hall density is 1/|eR|, from that mean, and counts the carriers only for a single round pocket. ρλ is the resistivity times an equal path, and its mean is that of the mean conductivity. The Hall mobility is the size of the mean R over the mean resistivity, so in an anisotropic metal it mixes directions. It's left out where the anisotropy is extreme, or puts it above the mobility for every choice of axes. The ballistic conductance is per area of the named plane. x lies along a, y in the plane of a and b, and z at right angles to both.", "tests": "Our tests, as shares of a Hall tensor's largest component (or of 0.5e-10 m³/C, if that is more), for assumed scattering: in the main method, finer meshes and sheets moved about 4,000 metals' tensors at 0 K by a median 0.3%, about one in 100 by over 10%, and the worst by 56%. Our own sum over the triangles stands in for the orbits where the usual sheets failed, where ρλ differs over tenfold between directions, or where the tensors at 0 and 295 K lie very far apart. In PBEsol, VASP with BoltzTraP2 repeated 131 cells of up to 8 atoms within a median 2.5% for equal paths and 5% for equal times, though a tenth were over about 20% off, and the worst 73%. The finer settings moved the mean transverse magnetoresistance at 100 T nm by a median 0.3% of itself and up to 20%, where it's over 0.001%. HSE06's k-mesh is twice as coarse as the others', and neither it nor the phonons' meshes were tested.", "lab_check": "Our Hall coefficients missed their lab check, which was fixed beforehand for equal paths. In 15 nonmagnetic compounds at room temperature, two of them silicides and none an aluminide, the main method's differed from the measured ones by a median 59%, with one sign wrong, and 5 of 14 elements' signs were wrong too. For equal times the compounds' differed by 57%, with no sign wrong. With the phonons' own scattering they differed by 39%, with no sign wrong, in the 14 that gave a value. Most of the measurements are of films or were read off figures, and three doubtful ones were left out. Other studies of three of our worst misses, which we looked for only afterwards, differ from those used by up to tenfold and lie nearer to ours, so these figures may overstate our errors up to twofold.", "doubts": ["Dispersion may matter to its structure, and was left out, so any weakly bound layers or chains may lie too far apart.", "Some of these results are doubtful; see the notes after them."], "with_the_phonons'_scattering": "Its phonons weren't calculated, so its stability is unchecked too.", "Hall_coefficient_at_295_K_for_assumed_scattering_1e-10_m3_C": {"r²SCAN": {"equal_mean_free_paths": {"field along a": -1.06, "field along c": -3.61, "mean": -1.91}, "equal_relaxation_times": {"field along a": -6.04, "field along c": -2.8, "mean": -4.96}}, "PBEsol": {"equal_mean_free_paths": {"field along a": -2.34, "field along c": -3.35, "mean": -2.68}, "equal_relaxation_times": {"field along a": -6.61, "field along c": -2.89, "mean": -5.37}}, "LAK": {"equal_mean_free_paths": {"field along a": 0.569, "field along c": -3.24, "mean": -0.702}, "equal_relaxation_times": {"field along a": -5.37, "field along c": -2.64, "mean": -4.46}}, "HSE06": {"equal_mean_free_paths": {"field along a": -2.08, "field along c": -3.62, "mean": -2.59}, "equal_relaxation_times": {"field along a": -6.18, "field along c": -2.78, "mean": -5.05}}, "r²SCAN with spin–orbit coupling": {"equal_mean_free_paths": {"field along a": 2.13, "field along c": -2.78, "mean": 0.492}, "equal_relaxation_times": {"field along a": -5.42, "field along c": -2.69, "mean": -4.51}}}, "its_mean_for_equal_paths": {"sign": "The methods disagree on its sign.", "range_across_methods_1e-10_m3_C": 3.17, "as_percent_of_their_mean_size": 190.0, "equal_times_give_the_opposite_sign_in": ["r²SCAN with spin–orbit coupling"]}, "from_that_mean": {"r²SCAN": {"sign": "as of electrons", "Hall_density_1e22_per_cm3": 3.27, "Hall_density_per_atom": 0.937, "Hall_mobility_for_each_nm_of_path_cm2_V_s": 0.721}, "PBEsol": {"sign": "as of electrons", "Hall_density_1e22_per_cm3": 2.33, "Hall_density_per_atom": 0.669, "Hall_mobility_for_each_nm_of_path_cm2_V_s": 1.01}, "LAK": {"sign": "as of electrons", "Hall_density_1e22_per_cm3": 8.9, "Hall_density_per_atom": 2.55, "Hall_mobility_for_each_nm_of_path_cm2_V_s": 0.262}, "HSE06": {"sign": "as of electrons", "Hall_density_1e22_per_cm3": 2.41, "Hall_density_per_atom": 0.691, "Hall_mobility_for_each_nm_of_path_cm2_V_s": 0.98}}, "by_band_in_r²SCAN_for_equal_paths": {"about": "The bands near the Fermi level, upwards in energy, but for those with next to no part. Two that a screw axis sticks together on a face of the zone count as one.", "bands": [{"percent_of_the_conductivity": 100.0, "part_of_the_mean_Hall_coefficient_1e-10_m3_C": -1.91}]}, "magnetoresistance": {"about": "The rise of the resistivity in a field, in % and to no finer than 0.001, for equal paths. It depends only on the field times the path. A mean is over fields and currents along x, y and z. These values have no lab check.", "transverse_mean": {"r²SCAN": {"100 T nm": 0.62, "1000 T nm": 19.0}, "PBEsol": {"100 T nm": 0.56, "1000 T nm": 20.0}, "LAK": {"100 T nm": 0.6, "1000 T nm": 18.0}, "HSE06": {"100 T nm": 0.61, "1000 T nm": 19.0}, "r²SCAN with spin–orbit coupling": {"100 T nm": 0.55, "1000 T nm": 18.0}}, "longitudinal_mean": {"r²SCAN": {"100 T nm": 0.14, "1000 T nm": 3.7}, "PBEsol": {"100 T nm": 0.13, "1000 T nm": 3.6}, "LAK": {"100 T nm": 0.13, "1000 T nm": 3.6}, "HSE06": {"100 T nm": 0.14, "1000 T nm": 4.0}, "r²SCAN with spin–orbit coupling": {"100 T nm": 0.12, "1000 T nm": 4.0}}, "in_r²SCAN_at_100_T_nm": {"field along x": {"current along x": 0.079, "current along y": 0.59, "current along z": 0.91}, "field along y": {"current along x": 0.59, "current along y": 0.079, "current along z": 0.91}, "field along z": {"current along x": 0.37, "current along y": 0.37, "current along z": 0.25}}}, "Fermi_surface": {"r²SCAN": {"rho_lambda_1e-16_ohm_m2": {"along a": 19.7, "along c": 85.2, "mean": 26.5}, "mean_speed_1e5_m_s": 9.15, "ballistic_conductance_1e15_S_m2": {"(001)": 0.143, "(100)": 0.351, "(110)": 0.328, "(101)": 0.321, "(111)": 0.315}}, "PBEsol": {"rho_lambda_1e-16_ohm_m2": {"along a": 19.9, "along c": 76.4, "mean": 26.4}, "mean_speed_1e5_m_s": 8.76, "ballistic_conductance_1e15_S_m2": {"(001)": 0.155, "(100)": 0.35, "(110)": 0.327, "(101)": 0.319, "(111)": 0.315}}, "LAK": {"rho_lambda_1e-16_ohm_m2": {"along a": 19.8, "along c": 92.0, "mean": 26.8}, "mean_speed_1e5_m_s": 9.27, "ballistic_conductance_1e15_S_m2": {"(001)": 0.134, "(100)": 0.35, "(110)": 0.325, "(101)": 0.32, "(111)": 0.311}}, "HSE06": {"rho_lambda_1e-16_ohm_m2": {"along a": 19.3, "along c": 100.0, "mean": 26.4}, "mean_speed_1e5_m_s": 10.3, "ballistic_conductance_1e15_S_m2": {"(001)": 0.132, "(100)": 0.354, "(110)": 0.335, "(101)": 0.322, "(111)": 0.32}}, "r²SCAN with spin–orbit coupling": {"rho_lambda_1e-16_ohm_m2": {"along a": 20.7, "along c": 78.4, "mean": 27.5}, "mean_speed_1e5_m_s": 9.14, "ballistic_conductance_1e15_S_m2": {"(001)": 0.144, "(100)": 0.335, "(110)": 0.313, "(101)": 0.308, "(111)": 0.302}}}, "at_0_K": {"Hall_coefficient_1e-10_m3_C": {"r²SCAN": {"equal_mean_free_paths": {"field along a": -0.87, "field along c": -3.67, "mean": -1.8}, "equal_relaxation_times": {"field along a": -5.88, "field along c": -2.81, "mean": -4.86}}}, "largest_change_of_a_component_with_finer_meshes_and_sheets_in_r²SCAN": {"equal_mean_free_paths": {"1e-10_m3_C": 0.031, "percent_of_the_largest_component": 0.8}, "equal_relaxation_times": {"1e-10_m3_C": 0.003, "percent_of_the_largest_component": 0.1}}}, "copper_calculated_likewise": {"Hall_coefficient_at_295_K_1e-10_m3_C": {"with_the_phonons'_scattering": {"r²SCAN": -0.399, "PBEsol": -0.389, "RPBE": -0.477}, "equal_mean_free_paths": {"r²SCAN": -0.357, "PBEsol": -0.358, "LAK": -0.35, "HSE06": -0.375}, "equal_relaxation_times": {"r²SCAN": -0.452, "PBEsol": -0.453, "LAK": -0.444, "HSE06": -0.472}}, "transverse_magnetoresistance_at_100_T_nm_percent": {"r²SCAN": 0.027, "PBEsol": 0.027, "LAK": 0.027, "HSE06": 0.028}}, "structure_in_r²SCAN": {"conventional_cell": {"lengths_A": [4.3789, 4.3789, 8.9796], "angles_deg": [90.0, 90.0, 90.0]}, "primitive_vectors_A": [[4.3789, 0.0, 0.0], [0.0, 4.3789, 0.0], [0.0, 0.0, 8.9796]], "fractional_sites": [["Sr", 0.5, 0.0, 0.1669], ["Sr", 0.0, 0.5, 0.8331], ["Sn", 0.5, 0.0, 0.552], ["Sn", 0.0, 0.5, 0.448], ["P", 0.5, 0.0, 0.8259], ["P", 0.0, 0.5, 0.1741]]}, "notes_on_the_results": {"doubts": ["In HSE06 the program warned of a possible lower state, with a gap or unpaired spins, though true metals can get that warning too. None was searched for.", "In r²SCAN its ρλ differs 4.3-fold between directions, so a polycrystal's Hall coefficient can lie far from this mean."]}, "run_times": ["r²SCAN relaxation of the crystal, with a search for lower electronic states, in our DFT code (6 atoms): 92 s on 32 vCPUs (Intel Xeon).", "r²SCAN Fermi sheets at 295 K, with their orbits in a magnetic field, in our DFT code (6 atoms): 43 s on 16 vCPUs (Intel Xeon).", "r²SCAN Fermi sheets at 0 K, with their orbits in a magnetic field, in our DFT code, 2 runs (6 atoms): 21 to 52 s each on 16 vCPUs (Intel Xeon).", "PBEsol Fermi sheets at 295 K, with their orbits in a magnetic field, in our DFT code (6 atoms): 39 s on 16 vCPUs (Intel Xeon).", "LAK Fermi sheets at 295 K, with their orbits in a magnetic field, in our DFT code (6 atoms): 28 s on 16 vCPUs (Intel Xeon).", "HSE06 Fermi sheets at 295 K, with their orbits in a magnetic field, in our DFT code (6 atoms): 68 s on 16 vCPUs (Intel Xeon).", "r²SCAN with spin–orbit coupling Fermi sheets at 295 K, with their orbits in a magnetic field, in our DFT code (6 atoms): 39 s on 16 vCPUs (AMD EPYC)."]}